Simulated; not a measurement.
{"formula": "Cs2AgBiCl6", "space_group": "Fm-3m", "property": "the elastic constants, and the bulk, shear and Young's moduli", "method": {"name": "small strains, starting from the crystal as relaxed in AM05", "program": "VASP 6.6.1", "run_in": "AM05", "as_run": ["VASP strained the relaxed crystal, in AM05."], "in_general": "The cell is strained slightly along each independent direction, its atoms are relaxed, and the elastic constants are read from the stresses, in the ground state's own method and magnetic order. The moduli are Hill's means for a dense polycrystal at 0 K. They say how a perfect crystal gives at first, and nothing of when it yields or breaks. Our DFT code, VASP or ABINIT gives the forces and stresses, and our own scripts fit the constants to them. Outside our DFT code they also relax the atoms, and they correct VASP's stress for its cutoff."}, "notes": ["VASP strained the relaxed crystal, in AM05."], "structure": {"cell": {"a": 10.799}, "sites": [["Cs", "8c", 0.25, 0.25, 0.25], ["Ag", "4a", 0, 0, 0], ["Bi", "4b", 0.5, 0.5, 0.5], ["Cl", "24e", 0.2491, 0, 0]], "relaxed_in": "AM05", "starting_structure": "a measured one from the Crystallography Open Database"}, "values": {"bulk_modulus_in_GPa": 25, "shear_modulus_in_GPa": 8, "Young's_modulus_in_GPa": 22}, "notes_on_the_results": {"notes": ["Elastic constants in GPa (atoms relaxed under strains of about 1%): C₁₁ = 36.4, C₁₂ = 19.4, C₄₄ = 8.0.", "A polycrystal, by Hill's mean: bulk modulus 25.0 GPa, shear modulus 8.2 GPa, Young's modulus 22.1 GPa, Poisson's ratio 0.35."]}, "run_times": {"this_calculation": ["The learned potential PET-OMat, finite-difference Hessian to precondition DFT's relaxation, 3 runs (10 atoms): 11 to 12 s each on 4 vCPUs (AMD EPYC), summing to 35 s.", "VASP, AM05 relaxation in a fixed cell for the elastic constants, 3 runs (10 atoms, 4×4×4 k-mesh): from 64 s (2 steps) to 4.8 min (3 steps) on 16 vCPUs, summing to 8.7 min.", "Together these used 2.4 vCPU-hours."]}}